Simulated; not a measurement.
{"formula": "Cr6RuSi", "space_group": "Pm-3", "property": "magnetic moments under pressure", "method": {"name": "r²SCAN, from cells of slightly less and more volume with the shape and atoms relaxed, at 0 K", "program": "dft", "known_error": "In our tests of r²SCAN on three strongly magnetic metals, the net moment's fall with pressure was within 12% of the measured one in two of them, but three times too small in YFe₂, and in 29 crystals whose d ln m/d ln V was 1 or more, another meta-GGA found no magnetic order in half, and typically differed by a factor of two in the rest."}, "notes": ["r²SCAN can give V, Cr or Mn moments that are too large, or that the real metal lacks, and may then make it far too soft. In one test, on ten metals in which a third or more of the atoms were of those elements and had at least 1 μB, three bulk moduli were 24 to 43% below the measured ones, and the rest within 18%.", "The remaining notes are on the crystal's structure and ground state.", "r²SCAN puts the magnetic metals Cr, Fe and Co too low in energy beside many of their compounds, so one that has been made can seem unstable, most of all where that element is among its competing phases.", "r²SCAN can give a metal moments that are too large, or that the real one lacks, and can choose the wrong order."], "caution": "The crystal's structure or ground state is in some doubt; see the notes after the results.", "values": {"log_moment_slope_with_log_volume": 3.54, "hydrostatic_bulk_modulus_GPa": 120}, "structure": {"cell": {"a": 4.648}, "sites": [["Cr", "6f", 0.2579, 0, 0.5], ["Ru", "1a", 0, 0, 0], ["Si", "1b", 0.5, 0.5, 0.5]], "relaxed_in": "r²SCAN", "starting_structure": "a calculated one, made by putting other elements into a structure from the Materials Project or the Crystallography Open Database and relaxing it with the learned potential PET-OMat"}, "ground_state": {"method": "r²SCAN", "program": "dft", "energy_above_hull_meV_per_atom": 209, "magnetic_order": "antiferromagnetic"}, "notes_on_the_results": {"notes": ["With 2% less and more volume (steps of 0.02 in ln V), and the shape and atoms relaxed, in the same magnetic order, the pressure changes by +2.49 and −2.29 GPa, which is a bulk modulus of 120 GPa.", "The integral of the spin density's size, which is 1.65 μB per atom, changes by −7.40% when squeezed and by +6.75% when stretched, so d ln m/d ln V is 3.54.", "The remaining notes are on the crystal's structure and ground state.", "In its magnetic order, a distortion strains the crystal by up to 0.5% and shifts atoms by up to 0.03 Å, which is averaged out in the structure that is given."]}, "run_times": {"this_property": ["r²SCAN relaxation in a fixed cell, 5 runs (8 atoms, 864 k-points, spin-polarised): from 25 s (1 step) to 66 s (4 steps) on 16 vCPUs, summing to 3.4 min."]}}